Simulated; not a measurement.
{"formula": "C2HN3", "space_group": "Cmc2_1", "property": "phonon spectrum", "method": {"name": "harmonic phonons by finite displacements in r²SCAN", "program": "The DFT code for the forces and phonopy 4.13 for the interpolation, with our own scripts for the force constants and sums", "known_error": "In our tests of r²SCAN on insulators without moments, the highest optical frequency at Γ, without any longitudinal shift, was typically 1.3% from the measured one (91 crystals) and the entropy at 298 K 1.2% (62), with nine in ten within about 6 and 4%, but one soft polar mode was 30% too low."}, "notes": ["The force constants are from frozen waves at 13 distinct wavevectors, on a superlattice that is at least 12 Å across.", "The LO–TO splitting is from Born charges and ε∞ found by perturbation theory with r²SCAN.", "The optical frequencies at Γ are without the shift of the longitudinal modes.", "The sums over the modes are given whether or not the crystal survives to each temperature, and leave out anharmonicity and thermal expansion.", "An instability between the calculated wavevectors could be missed, as could a weak one to a uniform strain.", "The Debye temperature is that of a Debye spectrum with the same mean frequency, and can lie far from the usual one, which rests on the sound waves.", "The dispersion's lines are in the reciprocal axes of the conventional cell, and run from Γ up to the wave that doubles the primitive cell. A point with * is interpolated, which is least sure for the lowest branches, and can make a real mode imaginary. At ζ = 0 the longitudinal modes have their shift for that direction.", "Wavevectors q are in the reciprocal axes of the conventional cell.", "The remaining notes are on the crystal's structure and ground state.", "The gap in r²SCAN is typically 20 to 30% too narrow, by our tests."], "caution": "The crystal's structure or ground state is in some doubt; see the notes after the results.", "values": {"has_imaginary_modes": false, "highest_frequency_cm-1": 3335, "optical_frequencies_at_gamma_cm-1": [410, 445, 448, 478, 579, 618, 686, 702, 714, 726, 789, 817, 852, 894, 939, 950, 980, 1002, 1059, 1062, 1078, 1113, 1114, 1136, 1158, 1172, 1179, 1239, 1256, 1606, 1625, 3218, 3307], "highest_longitudinal_frequency_at_gamma_cm-1": 3335, "frequencies_at_zone_boundary_cm-1": {"q = (1, 0, 0)": [223, 261, 454, 455, 479, 516, 528, 542, 568, 600, 629, 674, 723, 730, 767, 809, 884, 940, 957, 960, 1032, 1045, 1073, 1074, 1139, 1162, 1172, 1186, 1199, 1241, 1248, 1254, 1614, 1631, 3219, 3303], "q = (1/2, 1/2, 0)": [275, 334, 398, 425, 438, 485, 500, 518, 619, 642, 666, 683, 706, 716, 838, 839, 879, 919, 977, 991, 1033, 1037, 1064, 1083, 1118, 1124, 1142, 1152, 1204, 1227, 1263, 1294, 1606, 1632, 3219, 3316], "q = (1/2, 1/2, 1/2)": [325, 325, 424, 424, 531, 531, 570, 570, 630, 630, 662, 662, 688, 688, 730, 730, 864, 864, 960, 960, 1048, 1048, 1052, 1052, 1097, 1097, 1138, 1138, 1260, 1260, 1323, 1323, 1634, 1634, 3272, 3272], "q = (0, 0, 1/2)": [326, 326, 339, 339, 405, 405, 564, 564, 614, 614, 629, 629, 772, 772, 783, 783, 883, 883, 1007, 1007, 1057, 1057, 1066, 1066, 1097, 1097, 1099, 1099, 1220, 1220, 1331, 1331, 1624, 1624, 3285, 3285], "q = (1, 0, 1/2)": [399, 399, 414, 414, 518, 518, 587, 587, 611, 611, 635, 635, 652, 652, 763, 763, 797, 797, 1005, 1005, 1048, 1048, 1075, 1075, 1092, 1092, 1123, 1123, 1277, 1277, 1312, 1312, 1639, 1639, 3270, 3270]}, "dispersion_cm-1": {"(ζ, 0, 0)": {"ζ = 0": [0, 0, 0, 410, 445, 448, 478, 579, 618, 686, 708, 714, 726, 789, 817, 869, 894, 941, 950, 980, 1002, 1059, 1062, 1099, 1114, 1136, 1158, 1172, 1179, 1239, 1256, 1259, 1606, 1633, 3218, 3307], "ζ = 1/2": [164, 174, 294, 403, 424, 501, 529, 559, 608, 647, 655, 710, 713, 737, 829, 879, 880, 934, 947, 967, 994, 1055, 1059, 1103, 1132, 1139, 1178, 1183, 1186, 1241, 1242, 1257, 1611, 1632, 3218, 3305], "ζ = 1": [223, 261, 454, 455, 479, 516, 528, 542, 568, 600, 629, 674, 723, 730, 767, 809, 884, 940, 957, 960, 1032, 1045, 1073, 1074, 1139, 1162, 1172, 1186, 1199, 1241, 1248, 1254, 1614, 1631, 3219, 3303]}, "(0, ζ, 0)": {"ζ = 0": [0, 0, 0, 410, 448, 460, 478, 618, 644, 686, 702, 714, 759, 817, 824, 852, 894, 939, 950, 980, 1002, 1059, 1062, 1078, 1113, 1114, 1137, 1158, 1172, 1239, 1246, 1318, 1606, 1625, 3218, 3335], "ζ = 1/2": [294, 356, 372, 397, 438, 493, 526, 545, 598, 611, 646, 681, 697, 784, 800, 849, 887, 930, 953, 1004, 1034, 1044, 1060, 1090, 1094, 1120, 1145, 1167, 1194, 1238, 1255, 1301, 1606, 1631, 3219, 3318], "ζ = 1": [223, 261, 454, 455, 479, 516, 528, 542, 568, 600, 629, 674, 723, 730, 767, 809, 884, 940, 957, 960, 1032, 1045, 1073, 1074, 1139, 1162, 1172, 1186, 1199, 1241, 1248, 1254, 1614, 1631, 3219, 3303]}, "(0, 0, ζ)": {"ζ = 0": [0, 0, 0, 411, 445, 457, 478, 579, 621, 686, 702, 715, 726, 789, 817, 852, 894, 939, 951, 980, 1002, 1059, 1065, 1078, 1113, 1114, 1136, 1158, 1172, 1179, 1256, 1344, 1606, 1625, 3257, 3307], "ζ = 1/4*": [170, 207, 312, 398, 420, 436, 451, 586, 624, 654, 666, 705, 718, 756, 789, 818, 916, 952, 974, 987, 1018, 1062, 1069, 1077, 1091, 1093, 1100, 1160, 1194, 1200, 1291, 1344, 1614, 1626, 3264, 3302], "ζ = 1/2": [326, 326, 339, 339, 405, 405, 564, 564, 614, 614, 629, 629, 772, 772, 783, 783, 883, 883, 1007, 1007, 1057, 1057, 1066, 1066, 1097, 1097, 1099, 1099, 1220, 1220, 1331, 1331, 1624, 1624, 3285, 3285]}}, "density_of_states": {"bin_width_cm-1": 200, "percent_of_modes": [1, 7, 15, 19, 13, 24, 10, 0, 6, 0, 0, 0, 0, 0, 0, 0, 6]}, "mean_frequency_cm-1": 1008, "mean_frequency_by_element_cm-1": {"C": 931, "H": 1769, "N": 806}, "debye_temperature_of_the_mean_frequency_K": 1935, "widest_gap_cm-1": 1577, "branch_groups": [{"branches": 32, "range_cm-1": [0, 1345], "kinetic_energy_percent": {"N": 55, "C": 37}}, {"branches": 2, "range_cm-1": [1605, 1641], "kinetic_energy_percent": {"H": 87}}, {"branches": 2, "range_cm-1": [3218, 3335], "kinetic_energy_percent": {"H": 93}}], "zero_point_energy_meV_per_atom": 187.6, "vibrational_free_energy_meV_per_atom": {"50 K": 188, "100 K": 188, "200 K": 187, "298 K": 184, "600 K": 158, "1000 K": 85}, "vibrational_entropy_J_per_K_mol_atoms": {"50 K": 0.0, "100 K": 0.2, "200 K": 1.6, "298 K": 4.0, "600 K": 12.5, "1000 K": 22.1}, "isochoric_heat_capacity_J_per_K_mol_atoms": {"50 K": 0.1, "100 K": 0.7, "200 K": 4.0, "298 K": 8.0, "600 K": 16.4, "1000 K": 20.7}, "isochoric_specific_heat_at_298_K_J_per_g_K": 0.714, "mean_on_site_force_constant_N_per_m": {"C": 673, "H": 255, "N": 660}, "rms_displacement_along_one_axis_at_298_K_Å": {"C": 0.047, "H": 0.127, "N": 0.05}, "rms_displacement_along_one_axis_at_0_K_Å": {"C": 0.042, "H": 0.121, "N": 0.043}, "rms_displacement_by_axis_at_298_K_Å": {"C": {"a": 0.049, "b": 0.048, "c": 0.046}, "H": {"a": 0.11, "b": 0.157, "c": 0.108}, "N": {"a": 0.052, "b": 0.05, "c": 0.048}}}, "structure": {"cell": {"a": 7.628, "b": 4.489, "c": 4.035}, "sites": [["C", "8b", 0.171, 0.1595, 0], ["H", "4a", 0, 0.3872, 0.2992], ["N", "4a", 0, 0.2814, 0.0748], ["N", "8b", 0.1983, 0.1355, 0.6423]], "relaxed_in": "r²SCAN", "starting_structure": "a calculated one from the Open Quantum Materials Database"}, "ground_state": {"method": "r²SCAN", "program": "dft", "energy_above_hull_meV_per_atom": 336, "magnetic_order": "none"}, "notes_on_the_results": {"notes": ["The zone's boundary is listed only where a wave doubles the cell. The softest mode there has 69% of its kinetic energy on N and 31% on C, and moves the atoms mostly along b. N moves furthest.", "The remaining notes are on the crystal's structure and ground state.", "Another structure of this formula, one from the Materials Project in space group P-1, whose strongest bonds, judged by their lengths, form chains, lies 261 meV per atom below the crystal."]}, "run_times": {"this_property": ["r²SCAN single point, 90 runs: from 8 s (12 atoms, 128 k-points) to 26 s (24 atoms, 64 k-points) on 4 vCPUs (Intel Xeon), summing to 27 min.", "r²SCAN single point, 114 runs: from 4 s (48 atoms, 32 k-points) to 33 s (96 atoms, 16 k-points) on 16 vCPUs, summing to 30 min.", "r²SCAN DFPT permittivity and Born charges with their ground state (12 atoms, 120 k-points, further k-points of its own for the field's response): 8 s on 16 vCPUs (Intel Xeon).", "phonopy, phonon spectrum and thermal properties from given force constants (12 atoms): 4 s on 4 vCPUs (AMD EPYC).", "phonopy, phonon density of states from given force constants (12 atoms): 3 s on 4 vCPUs (AMD EPYC).", "phonopy, phonon dispersion from given force constants (12 atoms): 2 s on 4 vCPUs (AMD EPYC).", "Together these used 9.8 vCPU-hours."]}}